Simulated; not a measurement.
{"formula": "Cs3K2CuP2", "space_group": "R-3m", "property": "relaxed structure and formation energy", "method": {"name": "r²SCAN+rVV10", "program": "dft"}, "notes": ["A learned potential took the relaxation's first steps, and DFT finished it. No distortion of lower symmetry was looked for, except any that an order of spins or orbitals brings, so the crystal may be unstable against one.", "The hull is built from a list of measured and predicted phases of these elements, in the same method. Most of those were relaxed by a learned potential and then loosely by DFT, which in a few left the potential's cell as it was.", "In our tests the cohesive energies of 22 transition metals missed by 0.4 eV per atom on average, and a compound carries its elements' errors in proportion.", "A label such as Cs1 counts that element's sites, in the structure's order.", "The formation energy is relative to bcc Cs, bcc K, fcc Cu and black P (measured enthalpies usually start from red P or else from white P, which lies higher).", "Our list of phases has no other structure of this formula, so none was compared.", "The gap in r²SCAN+rVV10 is typically 20 to 30% too narrow, by our tests."], "structure": {"cell": {"a": 5.884, "c": 25.954}, "sites": [["Cs", "3a", 0, 0, 0], ["Cs", "6c", 0, 0, 0.1406], ["K", "6c", 0, 0, 0.2862], ["Cu", "3b", 0, 0, 0.5], ["P", "6c", 0, 0, 0.414]], "relaxed_in": "r²SCAN+rVV10", "before_relaxation": {"source": "a guess, made by putting other elements into another crystal's structure, and relaxing or resizing it with learned potentials", "space_group": "R-3m", "cell": {"a": 5.921, "c": 26.125}, "sites": [["Cs", "3a", 0, 0, 0], ["Cs", "6c", 0, 0, 0.1397], ["K", "6c", 0, 0, 0.2866], ["Cu", "3b", 0, 0, 0.5], ["P", "6c", 0, 0, 0.4135]]}}, "values": {"formation_energy_eV_per_atom": -0.405, "energy_above_hull_meV_per_atom": 0, "cohesive_energy_eV_per_atom": 2.33, "band_gap_eV": 1.54, "gap_is_direct": false, "least_direct_gap_eV": 1.56, "density_g_per_cm3": 3.86, "volume_Å3_per_atom": 32.42, "magnetic_order": "none", "dimensions_of_bonding": 3, "is_polar": false, "nearest_neighbours_Å": {"Cu–P": 2.23, "K–P": 3.32, "Cs–Cu": 3.46, "Cs–K": 3.61}, "neighbours": {"Cs1": "6 K at 3.61 Å, 2 Cs at 3.65 Å and 6 P at 3.99 Å", "Cs2": "3 Cu at 3.46 Å, 4 Cs (1 at 3.65 and 3 at 3.66 Å), 3 P at 3.74 Å and 4 K (1 at 3.78 and 3 at 4.17 Å) [3 more P at 4.47 Å]", "K": "4 P (1 at 3.32 and 3 at 3.51 Å), 7 Cs (3 at 3.61, 1 at 3.78 and 3 at 4.17 Å) and 3 K at 4.19 Å [KP₄ tetrahedron, angles 104 to 114°]", "Cu": "2 P at 2.23 Å (180° apart) and 6 Cs at 3.46 Å", "P": "1 Cu at 2.23 Å, 4 K (1 at 3.32 and 3 at 3.51 Å) and 6 Cs (3 at 3.74 and 3 at 3.99 Å)"}, "lowest_mixture_of_other_formulas": [{"formula": "Cs5CuP2", "space_group": "P6_3/mmc", "share_of_atoms": 0.6, "formation_energy_eV_per_atom": -0.393, "structure_is_from": "Alexandria"}, {"formula": "K5CuP2", "space_group": "P6_3/mmc", "share_of_atoms": 0.4, "formation_energy_eV_per_atom": -0.402, "structure_is_by_analogy": true}], "energy_above_that_mixture_meV_per_atom": -8}, "notes_on_the_results": {"notes": ["The relaxed crystal is itself among the listed phases, one built by analogy with a form of Cs₃K₂CuSb₂.", "No moments survive from a start with parallel spins.", "The band gap is indirect, from the zone-boundary point k = (0.5, 0, 0.5) to the zone-boundary point k = (0, 0, 1.5). The least direct gap lies at the zone-boundary point k = (0, 0, 1.5). Here k is in the reciprocal axes of the conventional cell."], "on_the_method": {"known_error": "On compounds with a large volume per atom in our tests, it missed measured formation enthalpies by 0.06 eV per atom and volumes by 1.7% on average. Its competing phases and elements may have used any of our builds. Put on one zero, their energies agreed within 0.13 meV per atom in nine of ten, but about one magnetic run in fifty ended in another state."}}, "run_times": {"relaxation_and_ground_state": ["The learned potential PET-MAD, first guess at the structure, which DFT may not use (8 atoms): 13 s on 4 vCPUs (AMD EPYC).", "r²SCAN+rVV10 single point, 2 runs (8 atoms): 14 s (196 k-points) and 18 s (32 k-points, spin-polarised) on 4 vCPUs (Intel Xeon).", "r²SCAN+rVV10 relaxation (8 atoms, 32 k-points, 6 steps): 9 s on 4 vCPUs (Intel Xeon).", "r²SCAN+rVV10 single point with band energies, 2 runs (8 atoms, 32 k-points): 6 s (bands at 24 k-points) and 24 s (bands at 40 k-points) on 4 vCPUs (Intel Xeon).", "Together these used 5.6 vCPU-minutes."]}}